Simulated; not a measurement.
{"material": "amorphous Ta₆₂Si₃₈ oxide", "nominal_atomic_percent": {"O": 69.79, "Si": 11.48, "Ta": 18.73}, "how_its_cells_were_made": "The learned potential PET-MAD-S 1.6 cooled 6 melts of about 96 atoms (starting temperature 4200 to 4500 K) at 93 to 99 K/ps, with its pressure corrected to DFT's, to 45% of their starting temperature, and then to 300 K in a few ps. VASP, in r²SCAN+rVV10 without spin, then relaxed each glass's atoms and volume at 0 K. Springs kept the hot anions from pairing. So fast a quench leaves more disorder than a real glass has, and the composition may really crystallise or unmix.", "cell": "Number 2 of 6. One cell's values scatter about the glass's.", "atoms_in_the_cell": {"O": 67, "Si": 11, "Ta": 18}, "structure": {"method": "A learned potential's quench, last relaxed in r²SCAN+rVV10 by our DFT code.", "cubic_cell_side_angstrom": 11.248, "positions_angstrom": {"O": [[0.2, 3.82, 1.85], [8.59, 5.14, 9.55], [6.69, 3.06, 4.35], [0.17, 6.33, 7.93], [3.9, 5.76, 7.62], [11.22, 6.08, 10.62], [5.98, 6.91, 5.76], [3.87, 2.93, 7.06], [9.66, 4.31, 7.26], [2.77, 10.36, 9.72], [8.68, 10.77, 8.74], [1.14, 4.48, 6.64], [9.17, 4.96, 1.06], [6.68, 10.4, 6.76], [4.48, 10.94, 5.24], [0.84, 10.19, 6.73], [1.38, 8.15, 0.46], [7.71, 5.39, 4.01], [7.85, 0.03, 3.64], [10.75, 0.14, 4.1], [1.81, 9.19, 2.9], [2.02, 5.56, 0.94], [4.42, 3.95, 2.57], [0.09, 10.08, 1.19], [2.7, 0.39, 3.41], [0.21, 1.95, 6.97], [5.66, 2.7, 0.56], [2.17, 7.57, 7.18], [2.17, 1.21, 5.74], [0.4, 8.93, 9.36], [8.7, 2.0, 8.4], [8.97, 10.41, 0.07], [4.33, 9.82, 2.51], [2.45, 10.85, 0.9], [5.27, 6.51, 3.03], [9.57, 2.44, 11.11], [2.06, 4.88, 3.45], [4.41, 0.04, 7.8], [8.02, 7.58, 10.77], [7.28, 1.01, 10.56], [10.52, 6.06, 5.46], [6.52, 3.18, 9.38], [2.37, 6.6, 9.83], [9.65, 1.18, 2.08], [6.59, 1.74, 6.75], [6.79, 4.33, 6.96], [10.0, 7.76, 0.94], [6.77, 9.92, 1.35], [3.29, 7.02, 4.77], [9.51, 3.38, 3.71], [4.4, 2.18, 4.66], [7.61, 7.6, 2.26], [5.41, 0.93, 2.65], [0.27, 6.54, 2.5], [6.24, 8.99, 4.19], [4.5, 8.89, 6.93], [4.66, 1.2, 10.02], [9.47, 9.62, 2.58], [8.49, 7.75, 4.89], [11.15, 0.23, 10.21], [9.54, 0.27, 6.25], [7.63, 3.33, 2.16], [2.35, 1.36, 8.69], [10.98, 8.4, 4.27], [4.62, 4.75, 5.24], [10.16, 8.31, 6.76], [2.04, 3.94, 8.89]], "Si": [[2.82, 10.36, 2.39], [10.89, 5.21, 6.77], [8.0, 3.87, 3.74], [3.45, 0.88, 4.74], [10.01, 7.61, 5.27], [5.06, 10.37, 6.67], [1.42, 6.64, 11.14], [6.03, 2.0, 10.39], [1.07, 5.16, 2.22], [3.58, 0.36, 9.14], [9.39, 11.19, 3.11]], "Ta": [[5.76, 2.71, 2.41], [6.11, 10.39, 2.98], [2.0, 2.65, 7.44], [8.33, 8.79, 0.95], [6.92, 7.17, 3.97], [4.27, 7.14, 6.32], [8.01, 3.82, 8.31], [9.71, 3.06, 1.65], [5.49, 3.12, 6.06], [2.12, 5.71, 8.23], [8.01, 0.43, 7.27], [0.57, 8.48, 7.62], [0.11, 8.5, 2.36], [3.89, 5.45, 3.7], [9.37, 6.18, 10.99], [1.13, 10.15, 10.89], [0.18, 0.44, 5.84], [9.2, 0.64, 10.27]]}}, "density": {"method": "The volume that VASP's r²SCAN+rVV10 gave after the learned potential's quench.", "known_error": "It was 4% from the measured density (root mean square) in 45 oxide glasses and dense films.", "g_per_cm3": 5.41}, "thermal_conductivity": {"method": "Calculated by the harmonic theory of Allen and Feldman, in r²SCAN+rVV10 without spin, by our plane-wave PAW DFT code. That relaxed the cell's atoms again at its volume, to 0.003 eV/Å, and found its force constants by perturbation theory, at 500 eV and Γ. They were interpolated to 4×4×4 wavevectors, with the long-ranged forces of the Born charges. A mode's diffusivity sums its couplings to the others by the heat flux, and we gave that sum's delta function a Gaussian's standard deviation of 1.3 meV, which is four spacings of the lower half of the modes. The modes have Bose–Einstein statistics, and the structure is frozen at every temperature. Anharmonicity, the long free paths of sound waves, any electrons' heat and a film's interfaces are left out.", "known_error": "It usually reads low, and it failed its check on films. For about 55 bulk oxide glasses at room temperature, it gave a median 0.8 of the measured value, and 0.65 to 1.1 for eight in ten. About a quarter of those were measured as diffusivities, which we multiplied by our own heat capacities. For 19 oxide and nitride films the median was 0.8 too, but that range was 0.5 to 1.6, and it predicted the changes between one laboratory's films no better than assuming none. In–Zn and In–Ga–Zn oxides read 0.45 to 0.75, and no oxide of Hf or Zr could be checked. Other temperatures are nearly unchecked, and the cold values can be much lower still, as Si₃N₄'s was at 100 K.", "at_300_k_w_per_m_k": 0.619, "along_x_y_and_z_at_300_k_w_per_m_k": [0.624, 0.629, 0.605], "by_temperature_w_per_m_k": {"100 K": 0.33, "150 K": 0.439, "200 K": 0.516, "250 K": 0.574, "300 K": 0.619, "400 K": 0.683, "500 K": 0.723, "600 K": 0.749}}, "dielectric_response": {"method": "Perturbation theory in r²SCAN+rVV10 by our DFT code, on a shifted 2×2×2 mesh, with the ions' part from the harmonic modes at Γ. One soft mode can dominate that part in a cell.", "known_error": "These weren't themselves checked against measurements. In 356 oxide cells both constants were a median 2% above those of a method in VASP, whose static constant erred by about 25% against measured oxides. That one was 1.6 to 1.8 times too high for five of nine films with much La or Zr, and only 0.4 to 0.6 of the four highest measured constants, those of Nb₂O₅, SrTa₂O₆, LaLuO₃ and a bismuth borate.", "electronic_dielectric_constant": 3.35, "static_dielectric_constant": 11.5, "mean_born_charges_e": {"O": -2.19, "Si": 3.78, "Ta": 5.83}}, "run_times": ["r²SCAN+rVV10 relaxation, perturbation theory with a field and Allen–Feldman sums in our DFT code (96 atoms): 557 s on 16 vCPUs (AMD EPYC)."]}